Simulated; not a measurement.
{"formula": "ZnC4N2H4I2", "space_group": "P2_1/m", "property": "large polarons", "method": {"name": "r²SCAN+rVV10, by Fröhlich's model and Feynman's solution of it, from the band masses, the Born charges and the vibrations at Γ, with the response to a field in r²SCAN", "program": "dft", "known_error": "In our tests on six simple semiconductors and halides, the electrons' coupling lay within 20% of the value that follows from measurements in five (listed by Devreese, arXiv:cond-mat/0004497) and was half of it in CuCl (whose measured phonon we took from memory), and holes, edges of d or f bands and compounds of Pb, Bi or Po weren't tested."}, "notes": ["Spin–orbit coupling is left out. Where an edge is made of the levels of I, other than s levels, it can change that carrier's mass severalfold, and the other values change with the mass.", "Masses are in electron masses, at the polar phonons' energy from each band edge, and α is the Fröhlich coupling. The model leaves out short-range forces, which can trap a carrier whatever its α.", "Here k is in the reciprocal vectors of the cell that is given.", "The remaining notes are on the crystal's structure and ground state.", "The gap in r²SCAN+rVV10 is typically 20 to 30% too narrow, by our tests.", "With spin–orbit coupling a gap in r²SCAN+rVV10 is usually too narrow, so it needn't be nearer the real one than the gap without."], "caution": "Some of these results are doubtful; see the notes after them.", "structure": {"cell": {"a": 6.286, "b": 9.762, "c": 7.397, "beta": 110.07}, "sites": [["Zn", "2e", 0.1392, 0.25, 0.0526], ["C", "4f", 0.3063, 0.029, 0.8572], ["C", "4f", 0.4577, 0.566, 0.8325], ["N", "4f", 0.3498, 0.0947, 0.0244], ["H", "4f", 0.1493, 0.0528, 0.7424], ["H", "4f", 0.4248, 0.618, 0.696], ["I", "2e", 0.1324, 0.25, 0.3921], ["I", "2e", 0.7722, 0.25, 0.7707]], "relaxed_in": "r²SCAN+rVV10", "starting_structure": "a measured one from the Crystallography Open Database"}, "values": {"electron_frohlich_coupling": null, "electron_polaron_binding_meV": null, "electron_polaron_mass_m_e": null, "hole_frohlich_coupling": 4.43, "hole_polaron_binding_meV": 81, "hole_polaron_mass_m_e": null, "mean_longitudinal_polar_phonon_meV": 17}, "ground_state": {"method": "r²SCAN+rVV10", "program": "dft", "energy_above_hull_meV_per_atom": 201, "magnetic_order": "none"}, "notes_on_the_results": {"notes": ["ε∞ is 3.39 and ε₀ is 4.51, and 1/ε∞ − 1/ε₀, as a mean over directions, is 0.0735. The longitudinal polar modes that screen most lie between 7 and 55 meV. One mean stands for them only roughly.", "Electrons, at the zone-boundary point k = (0.5, 0, −0.5): the conductivity mass is 2.4, and α uses ⟨√m⟩² = 2.6. Summed over the polar modes, α is 3.57, and with a mean phonon of 17 meV the length √(ħ/2mω) is 9.2 Å. The polaron is bound by 65.1 meV, and its mass is 6.1. With the band's anisotropy, the coupling is taken to add to the polaron's mass as α = 4.01 would in a round band. By direction and band, the masses run from about 1.5 to 5.5 or more, so one mass stands for them only roughly. None of these numbers for the electrons counts as a value, since in r²SCAN+rVV10 another valley at Γ, or a flat stretch of the band, lies within 0.05 eV of their edge, and the model leaves that out.", "Holes, at the zone-boundary point k = (0.5, 0, −0.5): the conductivity mass is 2.3, and α uses ⟨√m⟩² = 3.5, over 2 bands. Summed over the polar modes, α is 4.43, and with a mean phonon of 17 meV the length √(ħ/2mω) is 8.0 Å. The polaron is bound by 80.5 meV, and its mass is 44. With the band's anisotropy, the coupling is taken to add to the polaron's mass as α = 7.36 would in a round band. The bands' mixing, which is left out, would make the polaron heavier. By direction and band, the masses run from about 0.69 to 58 or more, so one mass stands for them only roughly. The polaron's mass counts as no value, since at so strong a coupling it rises steeply with any error in α, and the carrier may trap itself."]}, "run_times": {"this_property": ["r²SCAN+rVV10 finite-difference Γ-point phonons with their ground state (26 atoms, 40 k-points): 6.8 min on 16 vCPUs (Intel Xeon).", "r²SCAN DFPT permittivity and Born charges with their ground state (26 atoms, 40 k-points, further k-points of its own for the field's response): 17 s on 16 vCPUs (AMD EPYC).", "r²SCAN+rVV10 single point with band energies, 4 runs (26 atoms, 24 k-points): from 10 s (bands at 5 k-points) to 31 s (bands at 105 k-points) on 16 vCPUs (Intel Xeon), summing to 64 s.", "Together these used 2.2 vCPU-hours."]}}